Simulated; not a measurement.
{"material": "amorphous Ta₀.₈Nd₀.₂O₂.₃ on 4H-SiC", "family": "amorphous insulators on GaN and silicon carbide", "design": {"channel": "4H-SiC", "host": "Ta", "guest": "Nd", "share": 0.2, "nitrogen": 0}, "what": "one cell of amorphous Ta₀.₈Nd₀.₂O₂.₃", "formula": "Nd6Ta24O69", "method": "Quenched from the melt with the learned potential PET-MAD, which also gave the vibrations, and relaxed with its cell in r²SCAN (our DFT code). The gap with vibrations is from one snapshot, so its difference from the gap at rest is noisy. A gap is at Γ. It passes over one filled level for every 20 anions, and up to as many empty ones that are spread over fewer than ten atoms. The optical permittivity is from r²SCAN in VASP.", "check_against_measurements": {"summary": "Barriers for holes were compared with 18 photoemission values from three groups, mostly of simple oxides on GaN. A change of insulator within one group's values was 0.63 eV off, against 1.03 eV for predicting no change, but among the metal oxides alone it was hardly better than predicting no change. Barriers for electrons failed the same check (1.6 eV off, no better than no change), and oxynitrides, the interface's own dipole and the other properties are unchecked.", "properties": {"barrier for holes": {"bar": "missed, with an error in a change of 0.63 eV, where 0.5 was allowed and predicting no change gives 1.03", "least_change_taken_as_resolved": "0.65 eV"}}, "failed": {"barrier for electrons": "an error in a change of 1.63 eV, against a bar of 0.50 and 1.60 for predicting no change"}}, "known_limit": "Against 12 measured cases on GaN and SiC, ten of this method's conduction edges were within about 0.8 eV, as often high as low. MgO's was about 3 eV too low, and that of an oxide of Al and Ti 1.5 eV too high. So a change in the barrier for electrons between insulators was no better than predicting none. Where our DFT code holds a lanthanide's 4f shell in the core, it uses pslibrary's PAW files with an added f projector. That projector was set by agreement with VASP, so a repeat in VASP isn't wholly independent.", "caveats": ["The learned potential treated Nd as La. DFT has Nd with its 4f shell in the core, so the edges leave out any 4f levels.", "By our own rule, a cell is partly crystallised if its cations' strongest Bragg peak is over half a perfect crystal's. Glassy ones have 0.15 to 0.4 of it, and some lie between.", "The hybrid's gaps of these glasses can miss those of real films by about 2 eV either way. Silica's is 9.9 eV against a measured 8.9 (Afanas'ev and Stesmans, 2000), and MgO's barriers on GaN are 2.3 eV for holes and 0.1 for electrons, against a measured 1.2 and 2.8 (Supardan and colleagues, 2019)."], "quench_ps": 13.8, "partly_crystallised": false, "density_g_cm3": 7.309, "optical_permittivity_zz": 3.96, "gap_ev": {"r2scan": 4.018, "hse06": 5.081, "dielectric_dependent_pbe0": 5.874, "dielectric_dependent_pbe0_with_vibrations": 5.854}, "cations": {"Nd": {"anions_around": 7.667, "median_bond_angstrom": 2.468}, "Ta": {"anions_around": 5.5, "median_bond_angstrom": 1.952}}, "largest_force_left_ev_angstrom": 0.052, "structure_from_learned_potential": {"lattice_angstrom": [[11.432, 0.0, 0.0], [0.0, 11.432, 0.0], [0.0, 0.0, 11.432]], "sites_fractional": [["Nd", 0.7915, 0.3714, 0.8699], ["O", 0.3534, 0.2916, 0.2643], ["O", 0.3666, 0.8987, 0.506], ["O", 0.01, 0.2926, 0.8407], ["Ta", 0.21, 0.9618, 0.8279], ["Ta", 0.5351, 0.6838, 0.2313], ["Ta", 0.4267, 0.7978, 0.9854], ["Ta", 0.3054, 0.2395, 0.1018], ["O", 0.9426, 0.1712, 0.2289], ["O", 0.1647, 0.8181, 0.1521], ["O", 0.1053, 0.7914, 0.4612], ["Ta", 0.5159, 0.4783, 0.7615], ["O", 0.9519, 0.9547, 0.5516], ["O", 0.6217, 0.9083, 0.7357], ["O", 0.626, 0.58, 0.848], ["Ta", 0.9713, 0.8731, 0.4111], ["Ta", 0.1979, 0.6481, 0.4591], ["O", 0.0799, 0.0482, 0.7582], ["Nd", 0.3067, 0.9402, 0.3117], ["O", 0.7218, 0.4664, 0.0431], ["O", 0.6045, 0.5337, 0.2311], ["O", 0.3741, 0.4909, 0.8282], ["O", 0.4197, 0.1504, 0.035], ["O", 0.0511, 0.5633, 0.4416], ["O", 0.011, 0.7514, 0.9476], ["Nd", 0.7847, 0.3192, 0.2153], ["O", 0.5485, 0.9095, 0.0229], ["O", 0.1063, 0.9777, 0.975], ["Ta", 0.027, 0.868, 0.0593], ["Ta", 0.9279, 0.0385, 0.6933], ["Nd", 0.2057, 0.6081, 0.8013], ["O", 0.1132, 0.2958, 0.3907], ["O", 0.3237, 0.0221, 0.7214], ["O", 0.8923, 0.4161, 0.6708], ["Ta", 0.5461, 0.5402, 0.4903], ["Ta", 0.7098, 0.0647, 0.446], ["O", 0.9795, 0.1838, 0.6018], ["Ta", 0.0209, 0.3185, 0.6802], ["O", 0.2401, 0.4964, 0.385], ["O", 0.2136, 0.1167, 0.194], ["Ta", 0.2555, 0.6719, 0.1648], ["O", 0.6006, 0.3487, 0.8027], ["O", 0.3824, 0.3844, 0.071], ["O", 0.9258, 0.4409, 0.3031], ["O", 0.0891, 0.0178, 0.3658], ["O", 0.326, 0.1324, 0.4876], ["Ta", 0.0855, 0.4495, 0.305], ["O", 0.5531, 0.0319, 0.4643], ["O", 0.8695, 0.9278, 0.0476], ["O", 0.4039, 0.7907, 0.1677], ["O", 0.5341, 0.1273, 0.6763], ["O", 0.1879, 0.8167, 0.7782], ["Ta", 0.7194, 0.6242, 0.0074], ["O", 0.4701, 0.4302, 0.6043], ["O", 0.4704, 0.7529, 0.8337], ["Ta", 0.9003, 0.7278, 0.8117], ["Ta", 0.6278, 0.7409, 0.7611], ["O", 0.2946, 0.6823, 0.9996], ["O", 0.2759, 0.724, 0.3315], ["O", 0.871, 0.7513, 0.4287], ["O", 0.2698, 0.6279, 0.598], ["O", 0.5085, 0.6744, 0.3995], ["O", 0.1269, 0.5725, 0.193], ["O", 0.4747, 0.4282, 0.3872], ["O", 0.4656, 0.025, 0.22], ["O", 0.1215, 0.3384, 0.1676], ["Ta", 0.6544, 0.0692, 0.7669], ["O", 0.1952, 0.2392, 0.9762], ["Ta", 0.786, 0.887, 0.1888], ["Nd", 0.3126, 0.3357, 0.4896], ["O", 0.9557, 0.8623, 0.2316], ["Ta", 0.4133, 0.0335, 0.5771], ["O", 0.8508, 0.5853, 0.8953], ["Ta", 0.4736, 0.4054, 0.2127], ["O", 0.0031, 0.6538, 0.7134], ["O", 0.7309, 0.2105, 0.3914], ["O", 0.8057, 0.9609, 0.3531], ["Ta", 0.0855, 0.162, 0.2913], ["O", 0.9092, 0.3311, 0.0399], ["O", 0.6426, 0.81, 0.2457], ["Ta", 0.554, 0.0565, 0.0898], ["O", 0.6972, 0.5042, 0.4739], ["O", 0.3272, 0.922, 0.9487], ["O", 0.7289, 0.7684, 0.8921], ["O", 0.8982, 0.8955, 0.7753], ["O", 0.7576, 0.0532, 0.6016], ["O", 0.7943, 0.7207, 0.1179], ["O", 0.8143, 0.1342, 0.7874], ["Nd", 0.8733, 0.5843, 0.5383], ["O", 0.6189, 0.1016, 0.9203], ["O", 0.3899, 0.5717, 0.2003], ["Ta", 0.0673, 0.347, 0.9986], ["O", 0.5592, 0.6784, 0.0509], ["O", 0.1056, 0.4898, 0.9448], ["O", 0.1604, 0.3866, 0.6385], ["O", 0.7051, 0.0367, 0.1618], ["O", 0.5838, 0.292, 0.1764], ["O", 0.5555, 0.6262, 0.646], ["O", 0.776, 0.7061, 0.6833]]}, "structure_after_r2scan": {"lattice_angstrom": [[11.71, 0.11, 0.255], [0.11, 10.871, -0.329], [0.255, -0.329, 11.283]], "sites_fractional": [["Nd", 0.8052, 0.3584, 0.8638], ["O", 0.344, 0.2916, 0.2579], ["O", 0.3614, 0.891, 0.4976], ["O", 0.01, 0.3015, 0.8311], ["Ta", 0.2084, 0.9577, 0.8396], ["Ta", 0.5271, 0.6904, 0.2338], ["Ta", 0.4398, 0.8059, 0.9845], ["Ta", 0.2912, 0.2293, 0.0958], ["O", 0.9294, 0.1834, 0.2398], ["O", 0.1655, 0.8282, 0.1592], ["O", 0.0909, 0.8047, 0.4829], ["Ta", 0.5429, 0.4578, 0.7464], ["O", 0.9053, 0.9585, 0.5655], ["O", 0.6589, 0.9199, 0.7317], ["O", 0.6469, 0.5566, 0.8391], ["Ta", 0.9576, 0.8757, 0.4217], ["Ta", 0.1963, 0.6623, 0.4678], ["O", 0.0802, 0.0501, 0.7797], ["Nd", 0.2983, 0.9549, 0.3119], ["O", 0.7196, 0.4515, 0.0385], ["O", 0.5955, 0.5277, 0.2217], ["O", 0.4037, 0.4787, 0.8163], ["O", 0.4069, 0.1353, 0.0275], ["O", 0.053, 0.5696, 0.4556], ["O", 0.0146, 0.7361, 0.9597], ["Nd", 0.7772, 0.3441, 0.2156], ["O", 0.5452, 0.9251, 0.0239], ["O", 0.1025, 0.9787, 0.989], ["Ta", 0.0234, 0.866, 0.0708], ["Ta", 0.9381, 0.0335, 0.7157], ["Nd", 0.2255, 0.5894, 0.7993], ["O", 0.1037, 0.3055, 0.3993], ["O", 0.3007, 0.0204, 0.7169], ["O", 0.8978, 0.408, 0.6541], ["Ta", 0.5574, 0.5337, 0.4763], ["Ta", 0.6893, 0.0923, 0.4441], ["O", 0.0055, 0.1666, 0.6073], ["Ta", 0.034, 0.3212, 0.6691], ["O", 0.2343, 0.5029, 0.3762], ["O", 0.2029, 0.11, 0.1966], ["Ta", 0.2546, 0.678, 0.1593], ["O", 0.6256, 0.3076, 0.7712], ["O", 0.3704, 0.3783, 0.063], ["O", 0.9239, 0.457, 0.3095], ["O", 0.0709, 0.022, 0.3732], ["O", 0.3128, 0.1356, 0.4837], ["Ta", 0.0828, 0.4604, 0.3057], ["O", 0.5399, 0.045, 0.4672], ["O", 0.871, 0.9302, 0.0594], ["O", 0.4014, 0.8004, 0.1706], ["O", 0.5022, 0.1029, 0.6991], ["O", 0.1912, 0.802, 0.7877], ["Ta", 0.719, 0.6175, 0.0054], ["O", 0.4893, 0.4143, 0.5882], ["O", 0.4988, 0.755, 0.8298], ["Ta", 0.9229, 0.705, 0.8134], ["Ta", 0.6546, 0.7505, 0.7591], ["O", 0.3067, 0.6779, 0.9962], ["O", 0.2673, 0.7347, 0.3344], ["O", 0.8684, 0.7418, 0.4266], ["O", 0.2794, 0.6227, 0.5928], ["O", 0.5097, 0.6783, 0.4047], ["O", 0.1266, 0.5787, 0.1906], ["O", 0.4681, 0.4266, 0.3761], ["O", 0.4585, 0.0481, 0.2281], ["O", 0.1159, 0.3333, 0.1673], ["Ta", 0.6427, 0.1057, 0.7658], ["O", 0.1885, 0.2213, 0.9669], ["Ta", 0.7806, 0.8906, 0.199], ["Nd", 0.3116, 0.348, 0.4812], ["O", 0.9485, 0.8576, 0.2401], ["Ta", 0.3969, 0.0343, 0.5753], ["O", 0.8593, 0.5693, 0.8987], ["Ta", 0.4617, 0.4031, 0.1999], ["O", 0.0327, 0.6231, 0.7222], ["O", 0.6986, 0.2337, 0.3694], ["O", 0.7966, 0.9692, 0.365], ["Ta", 0.0701, 0.1666, 0.2942], ["O", 0.9119, 0.3328, 0.041], ["O", 0.6347, 0.816, 0.2506], ["Ta", 0.5537, 0.0874, 0.1044], ["O", 0.7032, 0.4904, 0.4306], ["O", 0.329, 0.9215, 0.9474], ["O", 0.7346, 0.766, 0.8979], ["O", 0.923, 0.8793, 0.7855], ["O", 0.7202, 0.1309, 0.5988], ["O", 0.7899, 0.7133, 0.1223], ["O", 0.8214, 0.1338, 0.7947], ["Nd", 0.8644, 0.5624, 0.5177], ["O", 0.623, 0.1227, 0.9293], ["O", 0.3889, 0.5743, 0.2004], ["Ta", 0.0671, 0.3429, 0.9943], ["O", 0.5618, 0.6783, 0.0502], ["O", 0.1219, 0.4867, 0.9489], ["O", 0.1779, 0.3894, 0.6471], ["O", 0.6967, 0.0397, 0.1732], ["O", 0.5742, 0.2745, 0.1537], ["O", 0.5881, 0.6109, 0.6378], ["O", 0.8035, 0.6877, 0.6872]]}, "run_times": ["r²SCAN and HSE06 on the channel's crystal in our DFT code (8 atoms): 8 s on 16 vCPUs (Intel Xeon).", "melt, quench and vibrations of the glass with PET-MAD, 6 runs (99 atoms): 1,035 to 1,217 s each on 4 vCPUs (Intel Xeon).", "r²SCAN relaxation of the glass in our DFT code, 6 runs (99 atoms): 221 to 870 s each on 16 vCPUs (AMD EPYC, Intel Xeon).", "levels of the glass in our DFT code, once with HSE06 and twice with dielectric-dependent PBE0, 6 runs (99 atoms): 238 to 509 s each on 16 vCPUs (AMD EPYC, Intel Xeon).", "melt and quench of the insulator on the channel with PET-MAD, 10 runs (279 atoms): 1,312 to 2,189 s each on 16 vCPUs (AMD EPYC).", "r²SCAN relaxation of the stack in our DFT code, 10 runs (375 atoms): 216 to 638 s each on 16 vCPUs (AMD EPYC, Intel Xeon)."]}